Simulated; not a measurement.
{"material": "amorphous SiO₂/largely crystalline HfO₂ with an oxide layer of 75% U and 25% B", "family": "dipole layers between amorphous silica and largely crystalline hafnia", "design": {"dopant": "U", "codopant": "B", "share": 25}, "added_cations_1e14_per_cm2": {"B": 1.81, "U": 5.44}, "method": "Learned potentials made this structure. NEP89 quenched the two films, and PET-MAD relaxed them, and then, with every mass set to 25 u, melted the middle of the stack at 5000 K, held it at 3200 K for 4.5 ps, cooled it to 1400 K in 9 ps and then to 100 K, and relaxed it. r²SCAN at 500 eV (PAW, Γ point, dipole correction) then relaxed it for up to 12 steps, towards 0.12 eV/Å. Atoms tagged 0 stayed where the potentials put them, and those tagged 2 moved as one body. The undoped stacks' and crystalline oxides' values were calculated beforehand in the DFT code, with the same PAW files. A threshold shift is the vacuum step of a blank, which is the same stack with a layer of HfO₂, less this stack's.", "check_against_measurements": "This method missed its check: for six elements, differences between mean shifts were 0.32 V off, where 0.25 was allowed and predicting no change gives 0.44. That supports a large change's direction, and not its size. The other quantities are unchecked. No measured shift was compared for B. No measured shift was compared for U.", "limits": "There is no silicon channel, gate metal or fixed charge, and the layer was put at the interface by hand. The potentials have no explicit long-range electrostatics. PET-MAD's energies favour large dipoles more than r²SCAN's do, so it probably exaggerates differences between layers. The slab's free faces can set its gap. The melt's height is fixed by an assumed volume for each oxide, which the added thickness mostly repeats.", "note": "This is one small glass. Its step scatters from glass to glass by 0.6 to 1.2 V, depending on the layer, so only the mean of many is a prediction. A state's shares are as the DFT code divides it among the atoms, and another division would give other shares.", "zero_of_the_shifts": "The blank only adds HfO₂ to HfO₂, which should shift nothing, yet its vacuum step lies 0.26 ± 0.05 V from that of the stack with no layer, for an unknown cause. So the zero of these shifts is unsure by about that much, and those from the blank were mostly more negative than the measured ones.", "threshold_shift_of_all_cells_V": {"mean": -0.336, "standard_error": 0.064, "cells": 117, "mean_from_the_stack_with_no_layer": -0.076}, "r2SCAN": {"vacuum_step_hafnia_less_silica_eV": -0.993, "slab_gap_eV": 1.585, "highest_filled_state_shares": {"O": 0.92, "Si": 0.0, "Hf": 0.04, "U": 0.03, "B": 0.01}, "lowest_empty_state_shares": {"O": 0.08, "Si": 0.0, "Hf": 0.0, "U": 0.92, "B": 0.0}, "threshold_shift_V": 0.025, "largest_force_left_eV_per_angstrom": 0.458, "dopants": {"B": {"effective_coordination_number": 2.97, "oxygen_bond_angstrom": 1.382, "share_of_its_oxygens_on_Si": 0.0, "share_of_its_oxygens_on_Hf": 0.5}, "U": {"effective_coordination_number": 4.49, "oxygen_bond_angstrom": 2.018, "share_of_its_oxygens_on_Si": 0.24, "share_of_its_oxygens_on_Hf": 0.45}}, "Si_O_Si_bridges": 44, "oxygens_on_one_Si": 8, "O_O_bonds": 0}, "structure_from_the_learned_potentials": {"cell_angstrom": [10.5, 10.5, 30.0], "elements": "O O O Si O O Si O O Si Si Si O O Si Si O Si O Si O Si Si Si O O Si O Si O O O Si Si O O Si O O Si O O Si O O O O O O O O O O Si O Si Si O O Si O O O O O O O O Si O O O O Hf Hf O O O O O O O O Hf Hf O O Hf O O O Hf O O O O Hf Hf O O O O Hf O Hf O O O Hf O Hf Hf O O O O O Hf Hf Hf O O O Hf Hf O O Hf O Hf O O O Hf O Hf O O O O Hf O Hf O O O U O O O U O O O B U O O O O O O O O O O B U O O U U O", "tags": "01101111001111000100001000001101110101111011110100001100111001111000101021211221222121121211111111222211122221221211122112212211122222112112221111111111111111111111111111111", "positions_angstrom": [[9.99, 1.163, 5.344], [6.615, 0.979, 10.898], [3.147, 7.42, 13.597], [6.334, 0.602, 7.134], [10.451, 8.509, 9.266], [2.771, 9.719, 16.201], [9.309, 3.484, 11.126], [1.12, 9.05, 11.442], [8.33, 4.993, 7.837], [7.31, 4.896, 9.101], [10.388, 1.613, 9.198], [4.042, 8.515, 9.722], [7.978, 9.274, 10.595], [0.109, 2.789, 10.328], [10.016, 8.405, 7.725], [2.273, 7.023, 6.954], [2.165, 5.665, 6.056], [6.733, 6.048, 11.891], [5.89, 4.426, 8.42], [10.462, 2.546, 6.133], [2.137, 4.033, 8.126], [7.879, 7.685, 5.911], [4.93, 1.78, 13.935], [8.198, 4.75, 6.22], [9.816, 9.944, 7.224], [5.176, 10.099, 6.582], [4.969, 8.501, 6.804], [7.59, 0.715, 6.116], [7.688, 3.392, 13.46], [6.884, 5.989, 10.237], [8.616, 7.689, 7.348], [5.44, 3.148, 20.267], [0.795, 5.692, 11.759], [7.897, 8.91, 12.207], [2.608, 6.528, 8.479], [8.161, 3.816, 10.023], [9.007, 10.452, 5.899], [4.592, 0.904, 12.577], [3.352, 4.421, 10.282], [7.656, 0.21, 9.926], [5.043, 2.32, 17.36], [3.49, 7.952, 6.36], [3.638, 6.629, 12.254], [7.638, 7.312, 12.35], [8.948, 1.09, 9.642], [8.404, 3.728, 14.86], [8.546, 9.016, 5.147], [9.973, 4.763, 11.848], [6.987, 0.029, 8.499], [0.841, 7.789, 7.004], [8.214, 6.169, 5.377], [1.482, 3.083, 5.773], [3.639, 7.35, 10.794], [5.601, 10.493, 11.703], [6.249, 7.796, 6.066], [5.566, 3.624, 7.022], [2.328, 5.163, 9.295], [3.718, 1.829, 10.186], [0.97, 0.464, 9.453], [2.477, 4.132, 6.541], [10.492, 2.224, 7.716], [8.676, 2.626, 12.366], [4.806, 9.604, 10.632], [2.627, 9.114, 9.204], [0.558, 4.516, 14.825], [5.664, 2.043, 7.334], [4.088, 3.887, 6.393], [4.992, 8.235, 8.393], [1.178, 9.401, 9.877], [6.736, 4.058, 5.973], [1.027, 5.661, 10.15], [9.41, 3.754, 5.79], [3.575, 0.544, 22.839], [1.084, 2.456, 18.671], [2.163, 5.8, 23.324], [5.17, 6.128, 12.374], [2.192, 9.348, 21.228], [8.784, 2.302, 24.803], [8.786, 9.298, 24.805], [10.108, 6.132, 20.273], [1.048, 0.551, 23.038], [6.299, 4.052, 23.039], [0.726, 9.301, 24.85], [6.292, 5.951, 19.416], [10.08, 0.55, 24.431], [10.43, 0.846, 19.347], [1.707, 0.886, 12.006], [2.164, 9.3, 23.324], [2.954, 4.722, 15.653], [8.785, 5.802, 24.806], [7.646, 5.848, 21.227], [9.074, 4.237, 20.735], [8.078, 2.352, 21.0], [3.684, 2.82, 13.814], [7.878, 4.388, 19.155], [5.057, 0.724, 19.384], [3.489, 7.583, 20.485], [8.892, 0.424, 20.614], [8.827, 7.545, 22.846], [3.534, 9.298, 24.797], [8.828, 0.546, 22.848], [0.725, 2.301, 24.852], [1.162, 9.532, 19.242], [3.214, 9.233, 19.06], [3.516, 4.168, 20.772], [6.3, 0.553, 23.038], [3.574, 4.048, 22.841], [1.046, 4.05, 23.036], [4.827, 7.55, 24.426], [2.369, 0.895, 18.942], [7.415, 9.301, 23.331], [2.162, 2.301, 23.323], [7.749, 2.386, 17.5], [5.973, 2.301, 24.852], [7.502, 7.655, 19.227], [4.777, 0.84, 15.218], [0.264, 5.61, 18.084], [4.827, 0.549, 24.424], [10.08, 4.05, 24.43], [1.862, 3.042, 14.859], [6.481, 9.586, 12.714], [1.049, 7.55, 23.038], [6.3, 7.552, 23.04], [6.082, 9.291, 19.415], [4.827, 4.05, 24.425], [5.974, 5.8, 24.853], [7.535, 0.355, 19.22], [3.832, 3.964, 17.214], [5.454, 4.77, 18.044], [7.414, 2.302, 23.33], [3.532, 2.298, 24.794], [3.534, 5.802, 24.795], [0.727, 5.799, 24.85], [10.079, 7.55, 24.43], [9.167, 9.573, 12.919], [8.769, 7.619, 20.766], [3.576, 7.546, 22.839], [2.735, 2.264, 21.205], [10.037, 9.118, 20.444], [8.824, 4.049, 22.848], [7.414, 5.801, 23.332], [5.974, 9.303, 24.852], [3.549, 0.348, 20.669], [8.04, 5.801, 16.724], [7.589, 9.32, 21.236], [4.833, 5.747, 20.765], [1.42, 6.666, 14.683], [6.37, 2.477, 13.767], [0.903, 1.225, 14.516], [0.408, 6.839, 12.811], [6.633, 2.524, 18.903], [2.392, 5.757, 21.232], [5.513, 9.69, 17.428], [7.24, 4.723, 12.642], [0.534, 6.343, 19.192], [9.428, 4.679, 16.516], [0.832, 8.835, 14.543], [2.24, 7.436, 16.418], [4.84, 9.191, 21.024], [5.013, 7.493, 19.063], [2.402, 5.497, 12.314], [0.199, 3.396, 20.128], [2.712, 3.878, 18.871], [2.606, 2.23, 16.674], [10.263, 6.668, 15.59], [0.074, 3.093, 16.998], [1.886, 8.736, 16.665], [4.039, 0.445, 17.163], [1.52, 3.241, 12.674], [1.5, 7.32, 19.363], [2.782, 2.657, 11.447], [0.767, 10.185, 13.214], [0.803, 9.144, 17.364]]}, "structure_after_r2SCAN": {"cell_angstrom": [10.5, 10.5, 30.0], "elements": "O O O Si O O Si O O Si Si Si O O Si Si O Si O Si O Si Si Si O O Si O Si O O O Si Si O O Si O O Si O O Si O O O O O O O O O O Si O Si Si O O Si O O O O O O O O Si O O O O Hf Hf O O O O O O O O Hf Hf O O Hf O O O Hf O O O O Hf Hf O O O O Hf O Hf O O O Hf O Hf Hf O O O O O Hf Hf Hf O O O Hf Hf O O Hf O Hf O O O Hf O Hf O O O O Hf O Hf O O O U O O O U O O O B U O O O O O O O O O O B U O O U U O", "tags": "01101111001111000100001000001101110101111011110100001100111001111000101021211221222121121211111111222211122221221211122112212211122222112112221111111111111111111111111111111", "positions_angstrom": [[9.99, 1.163, 5.344], [6.684, 1.03, 10.876], [3.386, 7.606, 13.461], [6.334, 0.602, 7.134], [10.445, 8.548, 9.264], [2.996, 10.189, 15.988], [9.385, 3.571, 11.128], [0.743, 9.419, 11.468], [8.33, 4.993, 7.837], [7.31, 4.896, 9.101], [10.425, 1.665, 9.201], [4.073, 8.576, 9.725], [8.029, 9.323, 10.648], [0.154, 2.818, 10.348], [10.016, 8.405, 7.725], [2.273, 7.023, 6.954], [2.165, 5.665, 6.056], [6.795, 6.072, 11.844], [5.89, 4.426, 8.42], [10.462, 2.546, 6.133], [2.137, 4.033, 8.126], [7.879, 7.685, 5.911], [5.107, 1.945, 13.94], [8.198, 4.75, 6.22], [9.816, 9.944, 7.224], [5.176, 10.099, 6.582], [4.969, 8.501, 6.804], [7.59, 0.715, 6.116], [7.861, 3.522, 13.447], [6.925, 6.037, 10.197], [8.616, 7.689, 7.348], [5.761, 3.579, 20.039], [0.882, 5.758, 11.749], [7.825, 8.951, 12.242], [2.608, 6.528, 8.479], [8.213, 3.849, 10.031], [9.007, 10.452, 5.899], [4.738, 1.118, 12.557], [3.374, 4.466, 10.296], [7.695, 0.224, 9.909], [5.393, 2.702, 17.147], [3.49, 7.952, 6.36], [3.775, 6.657, 12.201], [7.632, 7.354, 12.364], [9.015, 1.07, 9.652], [8.604, 4.022, 14.764], [8.546, 9.016, 5.147], [10.062, 4.826, 11.884], [6.987, 0.029, 8.499], [0.841, 7.789, 7.004], [8.214, 6.169, 5.377], [1.482, 3.083, 5.773], [3.836, 7.349, 10.747], [5.605, 10.6, 11.658], [6.249, 7.796, 6.066], [5.566, 3.624, 7.022], [2.348, 5.159, 9.286], [3.84, 1.91, 10.209], [1.047, 0.544, 9.395], [2.477, 4.132, 6.541], [10.492, 2.224, 7.716], [8.837, 2.658, 12.39], [4.785, 9.745, 10.579], [2.58, 9.084, 9.359], [0.671, 4.941, 14.673], [5.664, 2.043, 7.334], [4.088, 3.887, 6.393], [4.992, 8.235, 8.393], [1.112, 9.5, 9.888], [6.736, 4.058, 5.973], [1.058, 5.665, 10.144], [9.41, 3.754, 5.79], [3.965, 1.011, 22.632], [1.445, 2.87, 18.434], [2.553, 6.268, 23.117], [5.252, 6.032, 12.364], [2.599, 9.81, 20.968], [9.174, 2.769, 24.596], [9.176, 9.765, 24.598], [10.466, 6.575, 20.008], [1.438, 1.018, 22.832], [6.689, 4.52, 22.832], [1.116, 9.769, 24.644], [6.659, 6.375, 19.174], [10.469, 1.018, 24.224], [10.785, 1.284, 19.145], [2.072, 0.908, 12.114], [2.554, 9.768, 23.117], [3.08, 5.004, 15.508], [9.174, 6.27, 24.599], [8.023, 6.306, 21.016], [9.411, 4.678, 20.517], [8.448, 2.795, 20.795], [3.828, 2.943, 13.9], [8.177, 4.8, 18.965], [5.436, 1.133, 19.211], [3.881, 8.007, 20.274], [9.271, 0.88, 20.418], [9.217, 8.012, 22.639], [3.924, 9.766, 24.59], [9.217, 1.014, 22.641], [1.115, 2.769, 24.645], [1.504, 9.976, 19.048], [3.586, 9.66, 18.668], [3.899, 4.619, 20.556], [6.69, 1.02, 22.831], [3.964, 4.515, 22.634], [1.436, 4.518, 22.829], [5.217, 8.018, 24.219], [2.715, 1.317, 18.862], [7.805, 9.769, 23.124], [2.552, 2.769, 23.116], [8.125, 2.817, 17.304], [6.363, 2.768, 24.645], [7.902, 8.078, 19.014], [5.13, 0.954, 15.177], [0.616, 6.052, 17.817], [5.217, 1.017, 24.217], [10.469, 4.518, 24.223], [1.951, 3.376, 14.924], [6.395, 9.616, 12.666], [1.439, 8.017, 22.831], [6.69, 8.02, 22.834], [6.511, 9.705, 19.279], [5.217, 4.518, 24.218], [6.364, 6.268, 24.646], [7.926, 0.81, 19.017], [4.164, 4.305, 17.013], [5.708, 5.246, 17.82], [7.804, 2.769, 23.124], [3.922, 2.766, 24.587], [3.924, 6.269, 24.588], [1.117, 6.267, 24.643], [10.469, 8.017, 24.223], [9.006, 9.651, 13.1], [9.156, 8.052, 20.561], [3.966, 8.014, 22.632], [3.096, 2.737, 21.026], [10.411, 9.571, 20.273], [9.214, 4.516, 22.641], [7.804, 6.269, 23.126], [6.364, 9.77, 24.645], [3.926, 0.844, 20.515], [8.269, 6.097, 16.612], [7.955, 9.766, 21.018], [5.222, 6.194, 20.55], [1.59, 7.135, 14.478], [6.539, 2.654, 13.775], [0.756, 1.462, 14.455], [0.513, 7.049, 12.634], [6.974, 2.909, 18.682], [2.783, 6.228, 21.008], [5.932, 10.067, 17.297], [7.407, 4.758, 12.507], [0.891, 6.786, 18.933], [9.748, 5.133, 16.259], [1.217, 9.24, 14.201], [2.393, 7.923, 16.181], [5.179, 9.633, 20.806], [5.402, 7.953, 18.89], [2.477, 5.626, 12.336], [0.514, 3.869, 19.828], [3.07, 4.28, 18.678], [2.898, 2.547, 16.603], [10.415, 7.15, 15.398], [0.52, 3.463, 16.692], [2.077, 9.248, 16.423], [4.361, 0.685, 17.103], [1.648, 3.334, 12.732], [1.854, 7.772, 19.115], [2.959, 2.688, 11.538], [0.408, 10.673, 13.079], [1.03, 9.659, 17.169]]}, "run_times": ["melt and quench of 2 cells with the learned potential PET-MAD, 64 runs (173 atoms): 2,401 to 6,276 s each on 4 vCPUs (AMD EPYC, Intel Xeon).", "r²SCAN relaxation, 126 runs (173 atoms): 574 to 7,458 s each on 16 vCPUs (AMD EPYC, Intel Xeon).", "HSE06 single point, 4 runs (173 atoms): 693 to 2,666 s each on 16 vCPUs (AMD EPYC, Intel Xeon)."]}